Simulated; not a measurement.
{"formula": "KAgCrCl6", "space_group": "C2", "property": "relaxed structure and formation energy", "method": {"name": "r²SCAN+U+rVV10 (U = 1 eV on Cr)", "program": "dft", "known_error": "On oxides and halides with a U in our tests, it missed measured formation enthalpies by 0.03 eV per atom and volumes by 2% on average. Its competing phases and elements may have used any of our builds. Put on one zero, their energies agreed within 0.13 meV per atom in nine of ten, but about one magnetic run in fifty ended in another state."}, "notes": ["A learned potential took the relaxation's first steps, and DFT finished it. No distortion of lower symmetry was looked for, except any that an order of spins or orbitals brings, so the crystal may be unstable against one.", "The hull is built from a list of measured and predicted phases of these elements, in the same method. Most of those were relaxed by a learned potential and then loosely by DFT, which in a few left the potential's cell as it was.", "The energies of the metals with a U, and of O₂, F₂ and Cl₂, each have a shift that is fitted to measured formation enthalpies.", "A label such as Cl1 counts that element's sites, in the structure's order.", "The formation energy is relative to bcc K, fcc Ag, Cr's fitted energy and Cl₂'s fitted energy.", "Our list of phases has no other structure of this formula, so none was compared.", "Its gap is called direct or indirect in the zone of the magnetic cell, which is 4 times as large as the crystal's primitive cell and folds its bands.", "r²SCAN+U+rVV10 can choose the wrong magnetic order, or give one to a crystal that really has none."], "caution": "Some of these results are doubtful; see the notes after them.", "values": {"formation_energy_eV_per_atom": -1.275, "energy_above_hull_meV_per_atom": 59, "band_gap_eV": 0.59, "gap_is_direct": false, "least_direct_gap_eV": 0.62, "density_g_per_cm3": 2.86, "volume_Å3_per_atom": 26.6, "magnetic_order": "antiferromagnetic", "kind_of_order_is_decided_in_this_method": true, "net_moment_μB_per_formula_unit": 0.0, "dimensions_of_bonding": 3, "is_polar": true, "nearest_neighbours_Å": {"Cr–Cl": 2.31, "Ag–Cl": 2.48, "K–Cl": 3.06}, "neighbours": {"K": "6 Cl (2 at 3.06, 2 at 3.07 and 2 at 3.09 Å) [KCl₆ octahedron, angles 80 to 112°]", "Ag": "6 Cl (2 at 2.48, 2 at 2.49 and 2 at 2.85 Å) [AgCl₆ octahedron, uneven bonds, angles 76 to 97°]", "Cr": "6 Cl (2 at 2.31, 2 at 2.37 and 2 at 2.39 Å) [CrCl₆ octahedron, angles 85 to 98°]", "Cl1": "1 Cr at 2.39 Å, 1 Ag at 2.48 Å (Cr–Cl–Ag 97°) and 1 K at 3.07 Å", "Cl2": "1 Cr at 2.31 Å, 1 Ag at 2.85 Å and 1 K at 3.06 Å", "Cl3": "1 Cr at 2.37 Å, 1 Ag at 2.49 Å (Cr–Cl–Ag 102°) and 1 K at 3.09 Å"}, "shortest_distances_of_other_pairs_Å": {"Ag–Cr": 3.64}, "lowest_mixture_of_other_formulas": [{"formula": "KAgCl3", "space_group": "Pnma", "share_of_atoms": 0.556, "formation_energy_eV_per_atom": -1.258, "structure_is_from": "Alexandria"}, {"formula": "CrCl3", "space_group": "R-3", "share_of_atoms": 0.444, "formation_energy_eV_per_atom": -1.428, "structure_is_from": "the Materials Project"}], "energy_above_that_mixture_meV_per_atom": 59}, "structure": {"cell": {"a": 6.685, "b": 10.792, "c": 6.646, "beta": 92.89}, "sites": [["K", "2a", 0, 0, 0], ["Ag", "2b", 0, 0.6802, 0.5], ["Cr", "2b", 0, 0.3428, 0.5], ["Cl", "4c", 0.1251, 0.506, 0.7143], ["Cl", "4c", 0.1492, 0.203, 0.7238], ["Cl", "4c", 0.205, 0.8403, 0.6847]], "relaxed_in": "r²SCAN+U+rVV10 (U = 1 eV on Cr)", "before_relaxation": {"source": "a calculated one from the Alexandria database", "space_group": "P312", "cell": {"a": 6.626, "c": 6.759}, "sites": [["K", "1a", 0, 0, 0], ["Ag", "1d", "1/3", "2/3", 0.5], ["Cr", "1f", "2/3", "1/3", 0.5], ["Cl", "6l", 0.3882, 0.0374, 0.7009]]}}, "notes_on_the_results": {"notes": ["The crystal's relaxation began in space group P312 with 9 atoms in the primitive cell, and didn't keep that symmetry.", "Through its 6 Cl, Ag shares edges with 3 Cr. Through its 6 Cl, Cr shares edges with 3 Ag. That count leaves out K.", "Against the structure on which the magnetic orders were first compared, the lowest one's relaxation strains the crystal by up to 4.8% and shifts atoms by up to 0.17 Å.", "Occupations of the d shells' natural orbitals, out of 1 for each spin, with U = 1 eV on Cr: Cr, majority 0.98 × 3, 0.37, 0.36 and minority 0.26, 0.25, 0.09, 0.08 × 2.", "The crystal has moments on Ag, which has no U, and in our tests on such compounds the gap in r²SCAN+U+rVV10 was typically a third of HSE06's."]}, "run_times": {"relaxation_and_ground_state": ["The learned potential PET-OMat, first guess at the structure, which DFT may not use (9 atoms): 8 s on 4 vCPUs (AMD EPYC).", "r²SCAN+U+rVV10 single point, 12 runs (9 atoms, spin-polarised): from 8 s to 35 s (both of those: 4×4×4 k-mesh) on 4 vCPUs, summing to 2.9 min.", "r²SCAN+U+rVV10 single point, 17 runs (spin-polarised): from 8 s (9 atoms, 96 k-points, light settings) to 3.1 min (36 atoms, 128 k-points) on 16 vCPUs, summing to 13 min.", "r²SCAN+U+rVV10 search for the lowest filling of the orbitals (9 atoms, 12 k-points, spin-polarised, light settings): 33 s on 4 vCPUs (Intel Xeon).", "r²SCAN+U+rVV10 relaxation, 3 runs (spin-polarised): from 25 s (9 atoms, 192 k-points, 7 steps) to 3.0 min (36 atoms, 48 k-points, 9 steps) on 16 vCPUs (Intel Xeon), summing to 4.4 min.", "r²SCAN+U+rVV10 single point (9 atoms, 5×5×5 k-mesh, light settings): 10 s on 4 vCPUs (AMD EPYC).", "r²SCAN+U+rVV10 single point (9 atoms, 5×5×5 k-mesh, light settings): 17 s on 16 vCPUs (Intel Xeon).", "r²SCAN+U+rVV10 single point with band energies, 2 runs (36 atoms, 128 k-points, spin-polarised): 3.5 min (bands at 29 k-points) and 6.5 min (bands at 41 k-points) on 16 vCPUs (Intel Xeon).", "Together these used 7.7 vCPU-hours."]}}